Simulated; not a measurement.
{"formula": "CaZn2GaAl", "space_group": "I-4m2", "property": "relaxed structure and formation energy", "method": {"name": "r²SCAN", "program": "dft", "known_error": "On alloys and other crystals with few anions or none in our tests, it missed measured formation enthalpies by 0.05 eV per atom and volumes by 1.5% on average. Its competing phases and elements may have used any of our builds. Put on one zero, their energies agreed within 0.13 meV per atom in nine of ten, but about one magnetic run in fifty ended in another state."}, "notes": ["A learned potential took the relaxation's first steps, and DFT finished it. No distortion of lower symmetry was looked for, except any that an order of spins or orbitals brings, so the crystal may be unstable against one.", "The hull is built from a list of measured and predicted phases of these elements, in the same method. Most of those were relaxed by a learned potential and then loosely by DFT, which in a few left the potential's cell as it was.", "The states at the Fermi level are averaged over about 0.1 eV.", "The formation energy is relative to fcc Ca, hcp Zn, α-Ga and fcc Al."], "values": {"formation_energy_eV_per_atom": -0.356, "energy_above_hull_meV_per_atom": 25, "cohesive_energy_eV_per_atom": 2.65, "band_gap_eV": 0.0, "states_at_fermi_level_per_eV_per_atom": 0.34, "unenhanced_sommerfeld_coefficient_mJ_per_K2_per_mol_of_atoms": 0.8, "density_g_per_cm3": 4.73, "volume_Å3_per_atom": 18.77, "magnetic_order": "none", "dimensions_of_bonding": 3, "is_polar": false, "nearest_neighbours_Å": {"Zn–Zn": 2.45, "Zn–Al": 2.59, "Zn–Ga": 2.59, "Ca–Zn": 3.14}, "neighbours": {"Ca": "8 Zn at 3.14 Å, 4 Ga at 3.48 Å and 4 Al at 3.48 Å", "Zn": "1 Zn at 2.45 Å, 2 Ga at 2.59 Å, 2 Al at 2.59 Å and 4 Ca at 3.14 Å", "Ga": "4 Zn at 2.59 Å, 4 Al at 2.89 Å and 4 Ca at 3.48 Å [distorted cuboctahedron]", "Al": "4 Zn at 2.59 Å, 4 Ga at 2.89 Å and 4 Ca at 3.48 Å [distorted cuboctahedron]"}, "lowest_mixture_of_other_formulas": [{"formula": "CaZnGaAl2", "space_group": "I4mm", "share_of_atoms": 0.5, "formation_energy_eV_per_atom": -0.411, "structure_is_from": "OQMD"}, {"formula": "CaZn5", "space_group": "P6/mmm", "share_of_atoms": 0.261, "formation_energy_eV_per_atom": -0.263, "structure_is_from": "the Materials Project"}, {"formula": "CaGa2", "space_group": "P6_3/mmc", "share_of_atoms": 0.15, "formation_energy_eV_per_atom": -0.601, "structure_is_from": "the Materials Project"}, {"formula": "Ca4Zn51", "space_group": "R-3", "share_of_atoms": 0.089, "formation_energy_eV_per_atom": -0.196, "structure_is_from": "the Materials Project"}], "energy_above_that_mixture_meV_per_atom": 25}, "structure": {"cell": {"a": 4.082, "c": 11.265}, "sites": [["Ca", "2a", 0, 0, 0], ["Zn", "4e", 0, 0, 0.3911], ["Ga", "2c", 0, 0.5, 0.25], ["Al", "2d", 0, 0.5, 0.75]], "relaxed_in": "r²SCAN", "before_relaxation": {"source": "a calculated one from the Open Quantum Materials Database", "space_group": "I-4m2", "cell": {"a": 4.095, "c": 11.465}, "sites": [["Ca", "2a", 0, 0, 0], ["Zn", "4e", 0, 0, 0.3921], ["Ga", "2c", 0, 0.5, 0.25], ["Al", "2d", 0, 0.5, 0.75]]}}, "notes_on_the_results": {"notes": ["Another structure of this formula, one from Alexandria in space group Imm2, lies 18 meV per atom below the crystal. That structure has a formation energy of −0.375 eV per atom and 18.8 Å³ per atom, and is listed with 5 atoms in its primitive cell. On its own mesh of k-points, that structure's gap is zero in r²SCAN.", "No lower state came from starting with parallel spins."]}, "run_times": {"relaxation_and_ground_state": ["The learned potential PET-MAD, first guess at the structure, which DFT may not use (5 atoms): 12 s on 4 vCPUs (AMD EPYC).", "r²SCAN single point, 5 runs (5 atoms): from 6 s (400 k-points, light settings) to 10 s (400 k-points, spin-polarised, light settings) on 4 vCPUs, summing to 41 s.", "r²SCAN relaxation, 2 runs (5 atoms, 5 steps): 15 s (400 k-points) and 17 s (864 k-points) on 4 vCPUs.", "r²SCAN single point with band energies (5 atoms, 512 k-points, bands at 187 k-points): 19 s on 4 vCPUs (Intel Xeon).", "Together these used 6.9 vCPU-minutes."]}}